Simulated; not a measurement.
{"formula": "Ni3TeO6", "space_group": "R3", "property": "formation and cohesive energy", "units": {"formation energy": "eV per atom", "cohesive energy": "eV per atom"}, "notes": ["The measured volume is a single paper's, mostly at room temperature, and other papers' can differ from it by 1 or 2%.", "These energies are for 0 K, without zero-point motion, and without spin–orbit coupling unless their method names it.", "The starting structure is a measured one from the Crystallography Open Database, with 10 atoms in the primitive cell.", "The ground states with a U are in r²SCAN+U (U = 2.4 eV on Ni) and PBE+U (U = 6.2 eV on Ni).", "Each ground state has the lowest of a few collinear magnetic orders, which needn't be the real crystal's.", "A method without structure_from relaxed the crystal itself. Its time sums all of its runs on this crystal, with any search of magnetic orders. A method with structure_from starts from that ground state, whose runs its time leaves out, and so does one with relaxed_again_from, which then relaxes the crystal by its own method. Runs on elements and free atoms, which many crystals share, are mostly left out too. Machines differ, so like runs' times can differ severalfold. K-points are counted before symmetry."], "notes_on_several_methods": [{"methods": ["B3LYP", "HSE06", "HSE06+D3", "HSEsol", "PBE0", "r²SCAN0", "r²SCANh", "HSE06, corrected for spin–orbit coupling"], "note": "Elemental Ni's magnetic order and energy are in doubt, since its d orbitals have several states. In our tests in HSE06, a ferromagnet of lower symmetry lay 0.05 eV per atom below the cubic one that was compared."}], "calculated": {"the local density approximation": [{"method": "LDA", "program": "our DFT code", "notes": ["The ground state's runs didn't search the filling of the open d or f shell, so a state of lower energy, perhaps with a gap, may have been missed.", "Its PAW files were made for PBE, and in tests two programs' LDA formation energies typically differed by 0.01 eV per atom, and by 0.02 in oxides."], "values": {"formation energy": -1.02}, "volume_above_measured_percent": -5.2, "magnetic_order": "ferrimagnetic", "vCPU_hours": 1.4, "longest_run": "Our DFT code, LDA single point (10 atoms, 10×10×10 k-mesh, spin-polarised): 35 s on 16 vCPUs (AMD EPYC)"}], "GGAs": [{"method": "BLYP", "program": "our DFT code", "values": {"formation energy": -0.818}, "volume_above_measured_percent": 6.9, "magnetic_order": "ferrimagnetic", "vCPU_hours": 0.7, "longest_run": "Our DFT code, BLYP single point (10 atoms, 8×8×8 k-mesh, spin-polarised): 33 s on 4 vCPUs (Intel Xeon)"}, {"method": "PBE", "program": "VASP 6.6.1", "values": {"formation energy": -0.798}, "volume_above_measured_percent": 2.9, "magnetic_order": "ferrimagnetic"}, {"method": "PBE", "program": "our DFT code", "values": {"formation energy": -0.786}, "volume_above_measured_percent": 2.8, "magnetic_order": "ferrimagnetic", "vCPU_hours": 0.77, "longest_run": "Our DFT code, PBE single point (10 atoms, 8×8×8 k-mesh, spin-polarised): 32 s on 4 vCPUs (Intel Xeon)"}, {"method": "PBEsol", "program": "our DFT code", "values": {"formation energy": -0.838}, "volume_above_measured_percent": -1.8, "magnetic_order": "ferrimagnetic", "vCPU_hours": 0.75, "longest_run": "Our DFT code, PBEsol single point (10 atoms, 8×8×8 k-mesh, spin-polarised): 31 s on 4 vCPUs (Intel Xeon)"}, {"method": "PBEsol", "program": "VASP 6.6.1", "values": {"formation energy": -0.851}, "volume_above_measured_percent": -1.6, "magnetic_order": "ferrimagnetic"}, {"method": "revPBE", "program": "our DFT code", "values": {"formation energy": -0.658}, "volume_above_measured_percent": 5.4, "magnetic_order": "ferrimagnetic", "vCPU_hours": 0.83, "longest_run": "Our DFT code, revPBE single point (10 atoms, 8×8×8 k-mesh, spin-polarised): 32 s on 4 vCPUs (Intel Xeon)"}, {"method": "RPBE", "program": "our DFT code", "values": {"formation energy": -0.652}, "volume_above_measured_percent": 6.3, "magnetic_order": "ferrimagnetic", "vCPU_hours": 0.78, "longest_run": "Our DFT code, RPBE single point (10 atoms, 8×8×8 k-mesh, spin-polarised): 34 s on 4 vCPUs (Intel Xeon)"}], "GGAs with dispersion forces": [{"method": "BEEF-vdW", "program": "VASP 6.6.1", "values": {"formation energy": -0.824}, "volume_above_measured_percent": 4.7, "magnetic_order": "ferrimagnetic"}, {"method": "optB86b-vdW", "program": "VASP 6.6.1", "values": {"formation energy": -0.926}, "volume_above_measured_percent": 0.5, "magnetic_order": "ferrimagnetic"}, {"method": "optB88-vdW", "program": "VASP 6.6.1", "values": {"formation energy": -0.989}, "volume_above_measured_percent": 1.8, "magnetic_order": "ferrimagnetic"}, {"method": "PBE+D3", "program": "our DFT code", "caution": "Some of these results are doubtful; see the notes after them.", "values": {"formation energy": -0.829}, "volume_above_measured_percent": 0.9, "magnetic_order": "ferrimagnetic", "vCPU_hours": 0.74, "longest_run": "Our DFT code, PBE+D3 single point (10 atoms, 8×8×8 k-mesh, spin-polarised): 32 s on 4 vCPUs (Intel Xeon)", "notes_on_the_results": {"notes": ["D3's coefficients change steeply with this crystal's size, which may have given it a false cell, energy, modulus or magnetic order."]}}, {"method": "rev-vdW-DF2", "program": "VASP 6.6.1", "values": {"formation energy": -0.912}, "volume_above_measured_percent": 0.8, "magnetic_order": "ferrimagnetic"}, {"method": "revPBE+D3", "program": "our DFT code", "caution": "Some of these results are doubtful; see the notes after them.", "values": {"formation energy": -0.745}, "volume_above_measured_percent": 1.2, "magnetic_order": "ferrimagnetic", "vCPU_hours": 0.98, "longest_run": "Our DFT code, revPBE+D3 single point (10 atoms, 8×8×8 k-mesh, spin-polarised): 31 s on 4 vCPUs (Intel Xeon)", "notes_on_the_results": {"notes": ["D3's coefficients change steeply with this crystal's size, which may have given it a false cell, energy, modulus or magnetic order."]}}, {"method": "rVV10", "program": "VASP 6.6.1", "values": {"formation energy": -0.976}, "volume_above_measured_percent": 4.2, "magnetic_order": "ferrimagnetic"}, {"method": "vdW-DF-cx", "program": "VASP 6.6.1", "values": {"formation energy": -0.873}, "volume_above_measured_percent": -0.7, "magnetic_order": "ferrimagnetic"}, {"method": "vdW-DF2", "program": "VASP 6.6.1", "values": {"formation energy": -1.021}, "volume_above_measured_percent": 9.6, "magnetic_order": "ferrimagnetic"}, {"method": "vdW-DF3-opt2", "program": "VASP 6.6.1", "values": {"formation energy": -0.944}, "volume_above_measured_percent": 0.3, "magnetic_order": "ferrimagnetic"}], "meta-GGAs": [{"method": "LAK", "program": "VASP 6.6.1", "values": {"formation energy": -1.374}, "volume_above_measured_percent": 2.8, "magnetic_order": "antiferromagnetic, undecided"}, {"method": "MS2", "program": "VASP 6.6.1", "values": {"formation energy": -1.154}, "volume_above_measured_percent": -0.5, "magnetic_order": "ferrimagnetic, undecided"}, {"method": "revTPSS", "program": "VASP 6.6.1", "notes": ["In our tests this functional took one or more elements, which it isn't run on, to energies that seem too low by over 0.1 eV per atom. A compound could do the same."], "values": {"formation energy": -0.867}, "volume_above_measured_percent": 0.2, "magnetic_order": "ferrimagnetic"}, {"method": "r²SCAN", "program": "our DFT code", "values": {"formation energy": -1.175, "cohesive energy": 4.5}, "volume_above_measured_percent": -0.3, "magnetic_order": "antiferromagnetic, undecided", "vCPU_hours": 0.95, "longest_run": "Our DFT code, r²SCAN single point (20 atoms, 256 k-points, spin-polarised): 2.6 min on 4 vCPUs (AMD EPYC 7R43)"}, {"method": "r²SCAN", "program": "VASP 6.6.1", "values": {"formation energy": -1.198, "cohesive energy": 4.5}, "volume_above_measured_percent": -0.4, "magnetic_order": "ferrimagnetic, undecided"}, {"method": "r²SCAN+D3", "program": "our DFT code", "values": {"formation energy": -1.199}, "volume_above_measured_percent": -1.2, "magnetic_order": "antiferromagnetic", "vCPU_hours": 0.82, "longest_run": "Our DFT code, r²SCAN+D3 single point (20 atoms, 32 k-points, spin-polarised, light settings): 23 s on 4 vCPUs (Intel Xeon)"}, {"method": "r²SCAN+D4", "program": "our DFT code", "values": {"formation energy": -1.221}, "volume_above_measured_percent": -1.1, "magnetic_order": "antiferromagnetic", "vCPU_hours": 0.88, "longest_run": "Our DFT code, r²SCAN+D4 single point with band energies (20 atoms, 256 k-points, bands at 46 k-points, spin-polarised): 46 s on 16 vCPUs (AMD EPYC)"}, {"method": "r²SCAN+rVV10", "program": "our DFT code", "values": {"formation energy": -1.231, "cohesive energy": 4.66}, "volume_above_measured_percent": -1.3, "magnetic_order": "antiferromagnetic", "vCPU_hours": 1.1, "longest_run": "Our DFT code, r²SCAN+rVV10 single point with band energies (20 atoms, 256 k-points, bands at 46 k-points, spin-polarised): 44 s on 16 vCPUs (AMD EPYC)"}, {"method": "r²SCAN+rVV10, corrected for spin–orbit coupling", "program": "our DFT code", "structure_from": "r²SCAN+rVV10", "spin_orbit_shift_from": {"formation energy": "r²SCAN+rVV10+SOC in our DFT code"}, "values": {"formation energy": -1.224}, "vCPU_hours": 0.22, "longest_run": "Our DFT code, r²SCAN+rVV10+SOC single point with band energies (20 atoms, 32 k-points, bands at 10 k-points): 49 s on 16 vCPUs (AMD EPYC)"}, {"method": "r²SCAN, corrected for spin–orbit coupling", "program": "our DFT code", "structure_from": "r²SCAN", "spin_orbit_shift_from": {"formation energy": "r²SCAN+SOC in our DFT code"}, "values": {"formation energy": -1.168}, "vCPU_hours": 0.26, "longest_run": "Our DFT code, r²SCAN+SOC single point with band energies (20 atoms, 32 k-points, bands at 10 k-points): 59 s on 16 vCPUs (AMD EPYC)"}], "functionals with a Hubbard U": [{"method": "PBE+U", "program": "our DFT code", "is_fitted_to_such_measurements": true, "notes": ["The reference energies of O₂, F₂, Cl₂ and each metal with a U, and most values of U, were fitted to measured formation enthalpies, which may have included this crystal's."], "values": {"formation energy": -1.282}, "volume_above_measured_percent": 5.5, "magnetic_order": "ferrimagnetic", "vCPU_hours": 0.7, "longest_run": "Our DFT code, PBE+U single point (10 atoms, 7×7×7 k-mesh, spin-polarised): 33 s on 4 vCPUs (Intel Xeon)"}, {"method": "r²SCAN+U", "program": "our DFT code", "is_fitted_to_such_measurements": true, "notes": ["The reference energies of O₂, F₂, Cl₂ and each metal with a U, and most values of U, were fitted to measured formation enthalpies, which may have included this crystal's."], "values": {"formation energy": -1.264}, "volume_above_measured_percent": 0.6, "magnetic_order": "antiferromagnetic", "vCPU_hours": 1.1, "longest_run": "Our DFT code, r²SCAN+U single point (20 atoms, 32 k-points, spin-polarised, light settings): 38 s on 4 vCPUs (Intel Xeon Platinum 8259CL)"}, {"method": "r²SCAN+U, corrected for spin–orbit coupling", "program": "our DFT code", "structure_from": "r²SCAN+U", "spin_orbit_shift_from": {"formation energy": "r²SCAN+U+SOC in our DFT code"}, "is_fitted_to_such_measurements": true, "notes": ["The reference energies of O₂, F₂, Cl₂ and each metal with a U, and most values of U, were fitted to measured formation enthalpies, which may have included this crystal's."], "values": {"formation energy": -1.256}, "vCPU_hours": 0.16, "longest_run": "Our DFT code, r²SCAN+U+SOC single point with band energies (20 atoms, 32 k-points, bands at 9 k-points): 35 s on 16 vCPUs (AMD EPYC)"}], "hybrid functionals": [{"method": "B3LYP", "program": "our DFT code", "values": {"formation energy": -1.262}, "volume_above_measured_percent": 3.2, "magnetic_order": "antiferromagnetic, undecided", "vCPU_hours": 3.0, "longest_run": "Our DFT code, r²SCAN single point (20 atoms, 256 k-points, spin-polarised): 2.6 min on 4 vCPUs (AMD EPYC 7R43)"}, {"method": "HSE06", "program": "our DFT code", "values": {"formation energy": -1.317}, "volume_above_measured_percent": 0.0, "magnetic_order": "antiferromagnetic, undecided", "vCPU_hours": 2.7, "longest_run": "Our DFT code, r²SCAN single point (20 atoms, 256 k-points, spin-polarised): 2.6 min on 4 vCPUs (AMD EPYC 7R43)", "notes_on_the_results": {"notes": ["Its formation energy is from fcc Ni (space group Fm-3m, antiferromagnetic in the lowest state that our search found in HSE06, unlike the real metal), trigonal Te (space group P3_121) and O₂ molecules."]}}, {"method": "HSE06+D3", "program": "our DFT code", "caution": "Some of these results are doubtful; see the notes after them.", "values": {"formation energy": -1.348}, "volume_above_measured_percent": -1.9, "magnetic_order": "antiferromagnetic", "vCPU_hours": 3.1, "longest_run": "Our DFT code, HSE06+D3 single point (20 atoms, 32 k-points, spin-polarised): 2.3 min on 16 vCPUs (AMD EPYC)", "notes_on_the_results": {"notes": ["D3's coefficients change steeply with this crystal's size, which may have given it a false cell, energy, modulus or magnetic order."]}}, {"method": "HSEsol", "program": "our DFT code", "values": {"formation energy": -1.354}, "volume_above_measured_percent": -3.0, "magnetic_order": "antiferromagnetic, undecided", "vCPU_hours": 4.9, "longest_run": "Our DFT code, HSEsol relaxation (20 atoms, 32 k-points, spin-polarised, 5 steps): 5.0 min on 16 vCPUs (AMD EPYC)"}, {"method": "PBE0", "program": "our DFT code", "values": {"formation energy": -1.331}, "volume_above_measured_percent": 0.0, "magnetic_order": "antiferromagnetic, undecided", "vCPU_hours": 3.1, "longest_run": "Our DFT code, r²SCAN single point (20 atoms, 256 k-points, spin-polarised): 2.6 min on 4 vCPUs (AMD EPYC 7R43)", "notes_on_the_results": {"notes": ["Its formation energy is from fcc Ni (space group Fm-3m, antiferromagnetic in the lowest state that our search found in PBE0, unlike the real metal), trigonal Te (space group P3_121) and O₂ molecules."]}}, {"method": "r²SCAN0", "program": "our DFT code", "values": {"formation energy": -1.608}, "volume_above_measured_percent": -1.6, "magnetic_order": "antiferromagnetic, undecided", "vCPU_hours": 3.3, "longest_run": "Our DFT code, r²SCAN0 single point (20 atoms, 32 k-points, spin-polarised): 3.0 min on 16 vCPUs (AMD EPYC)", "notes_on_the_results": {"notes": ["Its formation energy is from fcc Ni (space group Fm-3m, antiferromagnetic in the lowest state that our search found in r²SCAN0, unlike the real metal), trigonal Te (space group P3_121) and O₂ molecules."]}}, {"method": "r²SCANh", "program": "our DFT code", "values": {"formation energy": -1.364}, "volume_above_measured_percent": -0.9, "magnetic_order": "antiferromagnetic, undecided", "vCPU_hours": 2.6, "longest_run": "Our DFT code, r²SCAN single point (20 atoms, 256 k-points, spin-polarised): 2.6 min on 4 vCPUs (AMD EPYC 7R43)"}, {"method": "HSE06, corrected for spin–orbit coupling", "program": "our DFT code", "structure_from": "HSE06", "spin_orbit_shift_from": {"formation energy": "r²SCAN+SOC in our DFT code"}, "values": {"formation energy": -1.31}, "vCPU_hours": 0.16, "longest_run": "Our DFT code, r²SCAN+SOC single point with band energies (20 atoms, 32 k-points, bands at 10 k-points): 36 s on 16 vCPUs (AMD EPYC)", "notes_on_the_results": {"notes": ["Its formation energy is from fcc Ni (space group Fm-3m, antiferromagnetic in the lowest state that our search found in HSE06, unlike the real metal), trigonal Te (space group P3_121) and O₂ molecules."]}}]}, "without_a_value": [{"methods": ["AM05 in VASP"], "why": "It ran, and gave no value of this that we count. Its report says: Elemental O couldn't be calculated in AM05, so there is no formation energy."}, {"methods": ["r²SCAN in ABINIT"]}, {"methods": ["SCAN in VASP"], "why": "Our set-up doesn't run it."}, {"methods": ["r²SCAN-L in VASP"], "why": "Our set-up doesn't run it."}, {"methods": ["OFR2 in VASP"], "why": "Our set-up doesn't run it."}]}